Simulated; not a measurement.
{"film": "amorphous In–Zn oxide (In:Zn = 2:1)", "defect": "one H in an oxygen vacancy", "series": "Single H atoms in oxygen vacancies in amorphous In–Zn oxide (In:Zn = 2:1), from site to site", "method": "Plane-wave PAW DFT in our DFT code, at the one k-point (¼, ¼, ¼) and at the film's own fixed lattice. r²SCAN found the structures, with the middle of a smooth cutoff at 330 eV in the searches and then at 540 eV. HSE06, DD-PBE0 and HISS are single points at those structures, at 510 eV. DD-PBE0 has 1/ε∞ = 0.246 of exact exchange, by the film's calculated ε∞, and HISS is a double range-separated hybrid. An even number of electrons was relaxed without spin, and then tested for a lower magnetic state in r²SCAN, but in the hybrids only at saddles with a narrow gap. \"HSE06, relaxed\" is no single point, but has each structure converged again in HSE06. At each charge DFT relaxed starting structures about the site, and for a full shell that stayed there a learned potential proposed more. The lowest form at the site was taken, which needn't be the lowest in the cell. Where hops were searched, it then settled, step by step, into any lower minimum that it reaches with its electrons kept, either over less than 0.2 eV or, if that minimum is no hop away, by a way no higher than its lowest hop. Values are for the settled form unless they say otherwise. Only forms with the H on metal were searched, and a hydroxyl beside trapped electrons may lie lower. Further electrons count as the defect's if a metal within 4.2 Å of the H has a good share of them, so their trap may be a new bond beside it. Some starts at −1 moved metals or an O by 1 to 3 Å to make room for one, and how fast such a form arises is unknown. The learned potential followed up only the first round of those starts, and only where that gave a new or lower form. A formation energy has the Fermi level at the conduction edge, counts O from ½O₂ and H from ½H₂ at rest, and has Kumagai and Oba's correction for a charge's images. A level (q/q′) is the Fermi level at which those charges tie. Levels are counted from the same method's conduction edge in the perfect cell, with its atoms at rest, so a negative one is in the gap and a positive one in the band. That edge is at Γ, from a 2×2×2 mesh. Electrons that spread over more than a quarter of the atoms are the band's, and give no value. Atoms' shares and charges, lengths and harmonic wavenumbers are r²SCAN's. A free energy adds the ideal gas and three modes for each atom that comes or goes, and no other change in the film's vibrations or edges. To see whether the glass itself had relaxed, each full shell's form was undone, with any missing O put back in the best of up to 25 holes. A form one hop away wasn't, and may include such a gain. It's the end of one of the lowest few hops, and others may end lower. In, Ga and Zn count as bonded to O within 2.65, 2.35 and 2.5 Å, and to H within 2.45, 2.2 and 2.25. A bond to O is broken or made if it passes that by 0.15 Å on both sides. Coordinates are in Å from the O, the vacant site, the H or the middle of two H.", "film's_making": "The film is modelled by 8 cubic, periodic and stoichiometric cells of 168 atoms, with no surface and no hydrogen of their own. A learned potential cooled each from a melt, at 30 K/ps from 1,900 to 700 K, at no pressure. Most compositions were cooled more slowly, but those like this one then tend to crystallise. r²SCAN relaxed the cells to zero pressure, though a cube keeps a shear stress of about 1 GPa, and aged them: it put a vacancy (neutral, and +2) or a proton at each O, or a hydride beside each metal atom, relaxed, undid that and relaxed again, and kept any form that was over 0.04 eV lower with no O–O or metal–metal bond. A wider search can still find lower ones. A sputtered or ALD film isn't made so, and its structure may differ.", "known_errors": "At 34 sites r²SCAN's search was repeated with twice the effort and another seed. Of their 60 forms, 49 kept their energy within 0.05 eV. Seven came out lower, by up to 0.4 eV (about 30% of r²SCAN's gap), and four higher, by up to 0.75. Forms in five compositions were relaxed again in cells eight times as large, in r²SCAN at the lower cutoff and with no new search. Some bare vacancies then gave their electrons to the band, and fell by 0.4 to 1.5 eV (30% of r²SCAN's gap or more), so the small cell can hold forms that a film wouldn't. They were all three neutral ones whose filled level lay within 0.3 eV of the conduction edge, three of 13 from there to 0.7, and seven of nine at +1 within 0.6, but none of 13 deeper forms. With electrons kept at the defect, 39 levels moved by 0.05 eV (root mean square; 4% of that gap), and 81 formation energies by 0.06, but 20 others, in which more than five atoms move over 0.5 Å, by 0.18 (15%). At the same structures, 16 r²SCAN levels differed in VASP by 0.04 eV, and 40 formation energies by 0.07 (root mean squares; 3 and 5% of the gap). From each method's conduction edge, 29 levels lay on average 0.57 eV higher in r²SCAN than in the RPA with G₀W₀'s edge, and 0.40 higher in HSE06 (19 and 14% of G₀W₀'s gap). DD-PBE0's and HISS's differed from the RPA's by 2 and 5% of it (root mean squares), though their gaps are 17% wider. Those tests were made before starts that rearrange the film were added at −1. With about twice the starts, that form's energy then stayed within 0.05 eV at 11 of 16 sites, fell at two, by up to 0.7 eV (about half of r²SCAN's gap), and rose at three, by up to 0.5. In cells eight times as large, 20 forms with two electrons trapped beside one H were relaxed again too. Five of the nine whose filled level lay over r²SCAN's conduction edge or within 0.3 eV of it gave them to the band, but none of 11 deeper ones. With their electrons kept, their levels moved by 0.05 eV (root mean square; 3% of r²SCAN's gap). ", "lab_check": "We found no measured thermodynamic level or formation energy of this defect in an amorphous film, so those and their trends with composition are unchecked. In crystalline ZnO, r²SCAN makes H on an O site a shallow donor, as is observed. Five of hydrogen's harmonic wavenumbers in crystalline ZnO and In₂O₃ were 5.3% from measured ones in r²SCAN (root mean square, with the stretches' anharmonicity taken out), which just misses our bar of 5%. This defect's two were 8% low and 5% high. HSE06's gap of amorphous InGaZnO₄ is 21% under measured ones, and DD-PBE0's and HISS's are 8 to 9% over.", "cell": {"atoms": "In48 Zn24 O96", "side_Å": 13.08, "film's_density_g/cm³": 6.48}, "site": "cell 8, site 105 (In4), an O that was chosen at random, apart from its cell's others", "that_O_in_the_perfect_film": {"its_metals_(and_how_many_O_each_has)": "In at 2.05 Å (6 O), In at 2.10 Å (6 O), In at 2.20 Å (6 O), In at 2.34 Å (6 O)", "Bader_charge_e": -1.3, "electron's_potential_energy_over_the_mean_at_O_eV": 0.71, "atoms_within_3.5_Å_xyz": "O 0.00 0.00 0.00; In -0.18 -1.50 -1.39; In -1.24 1.32 1.07; In 1.90 -0.36 1.06; In 0.85 1.61 -1.48; O 0.49 0.78 2.39; O 1.79 -1.91 -0.59; O 2.58 0.92 -0.44; O 0.07 0.13 -2.78; O -0.32 2.76 -0.23; O -2.39 -1.59 -0.73; O -2.08 -0.32 2.19; O 0.12 -2.15 2.38; In -1.90 -2.30 1.25; O -2.90 1.52 -0.38; O -0.52 -3.41 -0.04"}, "cell's_gap_eV": {"r²SCAN": 0.83, "HSE06": 1.89, "DD-PBE0": 2.54, "HISS": 2.77, "HSE06, relaxed": 1.99}, "calculated_static_permittivity_in_the_correction": 14.2, "charges": [{"charge": "+1", "starting_structures": "25", "hydrogen_is": "H on metal", "hydrogen": [{"nearest_O_Å": 2.452, "its_metals": "In at 1.87 Å (5 O), In at 1.99 Å (5 O)", "Bader_charge_e": -0.48}], "from_the_chosen_site_Å": 0.38, "film's_change": {"furthest_move": "O by 0.32 Å"}, "atoms_within_3.5_Å_xyz": "H 0.00 0.00 0.00; In 0.09 -1.23 -1.41; In -0.98 1.44 0.98; O 0.87 0.83 2.14; O -2.11 -1.41 -0.82; In 2.46 -0.20 1.01; O 2.04 -1.66 -0.59; O 0.30 0.47 -2.66; O -1.77 -0.19 2.10; O -0.07 2.81 -0.30; In 1.26 2.06 -1.64; In -1.62 -2.18 1.16; O 2.77 1.03 -0.60; O 0.45 -2.03 2.30; O -2.63 1.66 -0.44; O -0.21 -3.21 -0.13", "H's_wavenumbers_cm⁻¹": [1543, 786, 652], "formation_energy_eV": {"r²SCAN": 1.82, "HSE06": 1.78, "DD-PBE0": 2.07, "HISS": 2.37, "HSE06, relaxed": 1.81}, "of_which_the_images'_correction_in_r²SCAN_eV": 0.09, "to_add_for_a_free_energy_eV": {"for its O, against 0.2 bar of O₂": {"100 °C": -0.39}, "for its H, against 0.05 bar of H₂": {"100 °C": 0.3}, "note": "Those two gases can't be in equilibrium together. In H₂, water sets a far lower potential for O, which wasn't calculated."}}, {"charge": "0", "starting_structures": "4, of which 2 gave electrons to the conduction band", "hydrogen_is": "H on metal", "hydrogen": [{"nearest_O_Å": 2.474, "its_metals": "In at 1.91 Å (4 O), In at 2.00 Å (5 O)", "Bader_charge_e": -0.46}], "trapped_electrons": {"of_the_highest_filled_level": "In with 4 O has 16% (and gains 0.24 e), In with 4 O has 11% (and gains 0.42 e)", "closest_of_those_metals": "In–In at 3.24 Å, against 3.46 in the perfect film"}, "from_the_chosen_site_Å": 0.88, "film's_change": {"furthest_move": "O by 3.69 Å", "move_over_0.5_Å": "2 O, 1 Zn and 2 In", "bonds_broken": "5 In–O", "bonds_made": "3 In–O and 1 Zn–O"}, "trapped_electrons'_Kohn–Sham_level_eV": {"r²SCAN": 0.04, "HSE06": -0.42, "DD-PBE0": -1.03, "HISS": -0.92, "HSE06, relaxed": -0.59}, "formation_energy_eV": {"r²SCAN": 4.82, "HSE06": 4.84, "DD-PBE0": 4.85, "HISS": 5.52, "HSE06, relaxed": 4.78}}, {"charge": "−1", "starting_structures": "87, of which 76 gave electrons to the conduction band", "hydrogen_is": "H on metal", "hydrogen": [{"nearest_O_Å": 2.486, "its_metals": "In at 1.81 Å (5 O), In at 2.16 Å (4 O)", "Bader_charge_e": -0.49}], "trapped_electrons": {"of_the_highest_filled_level": "In with 5 O has 18% (and gains 0.53 e), In with 4 O has 16% (and gains 0.60 e)", "closest_of_those_metals": "In–In at 2.94 Å, against 3.30 in the perfect film"}, "from_the_chosen_site_Å": 0.69, "film's_change": {"furthest_move": "O by 2.80 Å", "move_over_0.5_Å": "3 O and 1 Zn", "bonds_broken": "2 In–O and 4 Zn–O", "bonds_made": "1 In–O and 4 Zn–O"}, "atoms_within_3.5_Å_xyz": "H 0.00 0.00 0.00; In 0.19 -0.89 -1.56; In -0.73 1.92 0.66; O -1.62 0.28 1.86; In -1.50 -1.74 0.97; O 1.06 1.20 1.96; O -2.12 -1.09 -1.07; O 2.13 -1.40 -0.75; In 2.57 0.03 0.88; O 0.53 -1.64 2.13; O 0.28 0.85 -2.73; O -0.18 -2.90 -0.29; O 2.71 1.27 -0.74; In 1.15 2.48 -1.52; O -2.52 2.03 -0.67; In -0.01 0.03 3.40", "H's_wavenumbers_cm⁻¹": [1583, 765, 664], "trapped_electrons'_Kohn–Sham_level_eV": {"r²SCAN": 0.24, "HSE06": -0.21, "DD-PBE0": -0.83, "HISS": -0.64, "HSE06, relaxed": -0.39}, "formation_energy_eV": {"r²SCAN": 4.99, "HSE06": 4.77, "DD-PBE0": 4.49, "HISS": 5.03, "HSE06, relaxed": 4.68}, "of_which_the_images'_correction_in_r²SCAN_eV": 0.06, "to_add_for_a_free_energy_eV": {"for its O, against 0.2 bar of O₂": {"100 °C": -0.39}, "for its H, against 0.05 bar of H₂": {"100 °C": 0.3}, "note": "Those two gases can't be in equilibrium together. In H₂, water sets a far lower potential for O, which wasn't calculated."}}], "level_(+1/−1)_from_the_conduction_edge_eV": {"r²SCAN": 1.58, "HSE06": 1.5, "DD-PBE0": 1.21, "HISS": 1.33, "HSE06, relaxed": 1.44}, "stable_charge_at_the_conduction_edge,_before_any_hop": {"r²SCAN": "+1", "HSE06": "+1", "DD-PBE0": "+1", "HISS": "+1", "HSE06, relaxed": "+1"}, "those_methods_agree_on_it": true, "formation_energy_of_this_site's_vacancy_with_no_H,_before_any_settling_elsewhere,_by_charge_eV": {"+2": {"r²SCAN": 1.18, "HSE06": 1.28, "DD-PBE0": 1.87, "HISS": 2.29, "HSE06, relaxed": 1.35}, "0": {"r²SCAN": 3.08, "HSE06": 2.96, "DD-PBE0": 3.0, "HISS": 3.62, "HSE06, relaxed": 2.9}}, "energy_of_filling_it_from_H₂,_for_each_H,_with_electrons_at_the_conduction_edge_eV": {"from charge 0 to +1": {"r²SCAN": -1.26, "HSE06": -1.18, "DD-PBE0": -0.93, "HISS": -1.25, "HSE06, relaxed": -1.09}, "from charge +2 to +1": {"r²SCAN": 0.64, "HSE06": 0.5, "DD-PBE0": 0.2, "HISS": 0.08, "HSE06, relaxed": 0.47}}, "notes": ["At charge 0, in r²SCAN, HSE06 and relaxed HSE06, the highest filled level lies over the conduction edge or within 0.6 eV of it, so in a larger cell the band may take its electrons.", "At charge −1, in r²SCAN and HSE06, the highest filled level lies over the conduction edge or within 0.3 eV of it, so in a larger cell the band may take its electrons.", "At charge −1, the film doesn't go back once the defect is undone, but in r²SCAN stays 0.68 eV over where it began."], "note_on_the_runs": "A run of rough relaxations has up to four, with the time of all and the steps of the longest.", "run_times": ["rough r²SCAN relaxations of a search, in our DFT code, 50 runs (168 atoms): 63 to 2,045 s each on 4 vCPUs (AMD EPYC, AMD EPYC 9755, Intel Xeon).", "relaxations with a learned potential, and not DFT (168 atoms): 6 s on one shared H100.", "rough r²SCAN relaxations of a search, in our DFT code (168 atoms): 57 s on 8 vCPUs (AMD EPYC).", "r²SCAN relaxation and single point, in our DFT code, 5 runs (168 atoms): 180 to 360 s each on 8 vCPUs (AMD EPYC, AMD EPYC 9755).", "single points in HSE06, DD-PBE0, HISS, with the search for lower states, in our DFT code, 2 runs (168 atoms): 47 to 52 s each on one H200.", "HSE06 relaxation and single point, in our DFT code, 3 runs (168 atoms): 26 to 74 s each on one H100.", "r²SCAN force constants by finite differences, in our DFT code, 3 runs (168 atoms): 153 to 345 s each on 8 vCPUs (AMD EPYC, AMD EPYC 9755).", "single points in HSE06, DD-PBE0, HISS, with the search for lower states, in our DFT code, 2 runs (168 atoms): 46 to 161 s each on one H100.", "the molecule O₂ in each method, in our DFT code (2 atoms): 246 s on 8 vCPUs (AMD EPYC).", "the molecule H₂ in each method, in our DFT code (2 atoms): 141 s on 8 vCPUs (AMD EPYC).", "HSE06 relaxation and single point, in our DFT code (168 atoms): 20 s on one H200.", "single points in r²SCAN, HSE06, DD-PBE0, HISS, with the search for lower states, in our DFT code (168 atoms): 125 s on one H200.", "single points in HSE06, with the search for lower states, in our DFT code (168 atoms): 38 s on one H200."]}